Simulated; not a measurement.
{"material": "amorphous Be₀.₇Si₀.₃O₁.₃ on GaN", "family": "amorphous insulators on GaN and silicon carbide", "design": {"channel": "GaN", "host": "Be", "guest": "Si", "share": 0.3, "nitrogen": 0}, "what": "band alignment of amorphous Be₀.₇Si₀.₃O₁.₃ on GaN(0001)", "method": "The line-up is the mean of 10 stacks in r²SCAN, and the insulator's edges are the median of 6 vibrating cells in dielectric-dependent PBE0. All were quenched with the learned potential PET-MAD. The channel's edges are HSE06's, with spin–orbit coupling. The code is our DFT code, but for the channel's lattice and spin–orbit shift and the permittivity, which are VASP's. The interfaces are abrupt, with no interlayer. A stack has a gap if r²SCAN gives it over 0.3 eV at its one k-point. The others are averaged in, and the barriers are unsound if they are the majority. The optical permittivity is from r²SCAN in VASP.", "check_against_measurements": {"summary": "Barriers for holes were compared with 18 photoemission values from three groups, mostly of simple oxides on GaN. A change of insulator within one group's values was 0.63 eV off, against 1.03 eV for predicting no change, but among the metal oxides alone it was hardly better than predicting no change. Barriers for electrons failed the same check (1.6 eV off, no better than no change), and oxynitrides, the interface's own dipole and the other properties are unchecked.", "properties": {"barrier for holes": {"bar": "missed, with an error in a change of 0.63 eV, where 0.5 was allowed and predicting no change gives 1.03", "least_change_taken_as_resolved": "0.65 eV"}}, "failed": {"barrier for electrons": "an error in a change of 1.63 eV, against a bar of 0.50 and 1.60 for predicting no change"}}, "known_limit": "Against 12 measured cases on GaN and SiC, ten of this method's conduction edges were within about 0.8 eV, as often high as low. MgO's was about 3 eV too low, and that of an oxide of Al and Ti 1.5 eV too high. So a change in the barrier for electrons between insulators was no better than predicting none.", "caveats": ["By our own rule, a cell is partly crystallised if its cations' strongest Bragg peak is over half a perfect crystal's. Glassy ones have 0.15 to 0.4 of it, and some lie between.", "The hybrid's gaps of these glasses can miss those of real films by about 2 eV either way. Silica's is 9.9 eV against a measured 8.9 (Afanas'ev and Stesmans, 2000), and MgO's barriers on GaN are 2.3 eV for holes and 0.1 for electrons, against a measured 1.2 and 2.8 (Supardan and colleagues, 2019)."], "percent_of_stacks_with_a_gap": 100.0, "channel_gap_ev": 3.154, "values": {"electron_barrier_ev": 3.736, "hole_barrier_ev": 1.666, "insulator_gap_ev": 8.556, "density_g_cm3": 2.296, "optical_permittivity": 2.392}, "standard_errors_of_sampling": {"electron_barrier_ev": 0.179, "hole_barrier_ev": 0.182, "insulator_gap_ev": 0.112, "density_g_cm3": 0.021, "optical_permittivity": 0.011}, "partly_crystallised_but_counted_with_the_rest": {"stacks": "0 of 10", "cells_of_the_glass": "0 of 6"}, "definitions": "The barrier for holes is the channel's valence edge less the insulator's, and that for electrons is the insulator's conduction edge less the channel's. By our own rule, the glass's valence edge passes over one filled level for every 20 anions, which in oxides usually puts it 0.2 to 0.7 eV under the highest, and with nitrogen can put it further. Its conduction edge passes over up to as many empty levels that are spread over fewer than ten atoms.", "run_times": ["r²SCAN and HSE06 on the channel's crystal in our DFT code (4 atoms): 11 s on 16 vCPUs (Intel Xeon).", "melt, quench and vibrations of the glass with PET-MAD, 6 runs (138 atoms): 3,272 to 3,628 s each on 4 vCPUs (AMD EPYC).", "r²SCAN relaxation of the glass in our DFT code, 6 runs (138 atoms): 117 to 315 s each on 16 vCPUs (AMD EPYC).", "levels of the glass in our DFT code, once with HSE06 and twice with dielectric-dependent PBE0, 6 runs (138 atoms): 166 to 280 s each on 16 vCPUs (AMD EPYC, Intel Xeon).", "melt and quench of the insulator on the channel with PET-MAD, 10 runs (315 atoms): 1,705 to 2,707 s each on 16 vCPUs (AMD EPYC).", "r²SCAN relaxation of the stack in our DFT code, 10 runs (405 atoms): 248 to 1,138 s each on 16 vCPUs (AMD EPYC, Intel Xeon)."]}